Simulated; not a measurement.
{"material": "amorphous SiO₂/largely crystalline HfO₂ with an oxide layer of 75% Mo and 25% In", "family": "dipole layers between amorphous silica and largely crystalline hafnia", "design": {"dopant": "Mo", "codopant": "In", "share": 25}, "added_cations_1e14_per_cm2": {"In": 1.81, "Mo": 5.44}, "method": "Learned potentials made this structure. NEP89 quenched the two films, and PET-MAD relaxed them, and then, with every mass set to 25 u, melted the middle of the stack at 5000 K, held it at 3200 K for 4.5 ps, cooled it to 1400 K in 9 ps and then to 100 K, and relaxed it. r²SCAN at 500 eV (PAW, Γ point, dipole correction) then relaxed it for up to 12 steps, towards 0.12 eV/Å. Atoms tagged 0 stayed where the potentials put them, and those tagged 2 moved as one body. The undoped stacks' and crystalline oxides' values were calculated beforehand in the DFT code, with the same PAW files. A threshold shift is the vacuum step of a blank, which is the same stack with a layer of HfO₂, less this stack's.", "check_against_measurements": "This method missed its check: for six elements, differences between mean shifts were 0.32 V off, where 0.25 was allowed and predicting no change gives 0.44. That supports a large change's direction, and not its size. The other quantities are unchecked. No measured shift was compared for In. No measured shift was compared for Mo.", "limits": "There is no silicon channel, gate metal or fixed charge, and the layer was put at the interface by hand. The potentials have no explicit long-range electrostatics. PET-MAD's energies favour large dipoles more than r²SCAN's do, so it probably exaggerates differences between layers. The slab's free faces can set its gap. The melt's height is fixed by an assumed volume for each oxide, which the added thickness mostly repeats.", "note": "This is one small glass. Its step scatters from glass to glass by 0.6 to 1.2 V, depending on the layer, so only the mean of many is a prediction. A state's shares are as the DFT code divides it among the atoms, and another division would give other shares.", "zero_of_the_shifts": "The blank only adds HfO₂ to HfO₂, which should shift nothing, yet its vacuum step lies 0.26 ± 0.05 V from that of the stack with no layer, for an unknown cause. So the zero of these shifts is unsure by about that much, and those from the blank were mostly more negative than the measured ones.", "threshold_shift_of_all_cells_V": {"mean": -0.289, "standard_error": 0.073, "cells": 125, "mean_from_the_stack_with_no_layer": -0.028}, "r2SCAN": {"vacuum_step_hafnia_less_silica_eV": -0.248, "slab_gap_eV": 2.062, "highest_filled_state_shares": {"Si": 0.0, "O": 0.95, "Hf": 0.02, "Mo": 0.01, "In": 0.02}, "lowest_empty_state_shares": {"Si": 0.03, "O": 0.39, "Hf": 0.0, "Mo": 0.57, "In": 0.0}, "threshold_shift_V": -1.531, "largest_force_left_eV_per_angstrom": 0.08, "dopants": {"In": {"effective_coordination_number": 4.93, "oxygen_bond_angstrom": 2.11, "share_of_its_oxygens_on_Si": 0.0, "share_of_its_oxygens_on_Hf": 0.4}, "Mo": {"effective_coordination_number": 4.14, "oxygen_bond_angstrom": 1.797, "share_of_its_oxygens_on_Si": 0.08, "share_of_its_oxygens_on_Hf": 0.5}}, "Si_O_Si_bridges": 47, "oxygens_on_one_Si": 2, "O_O_bonds": 0}, "structure_from_the_learned_potentials": {"cell_angstrom": [10.5, 10.5, 30.0], "elements": "Si O O Si O O O O O O O O O O Si O O O O Si O Si O Si O O O Si O O Si O Si Si O O O O O Si O O Si Si Si Si Si O O O O O O Si Si O O O Si Si Si Si O O O O O O Si Si O O O O O Hf O O Hf Hf O O O Hf Hf O Hf O Hf O O Hf O O O O O O O O O O Hf Hf O Hf O Hf Hf Hf O O Hf O O O O O O O O Hf O O O O O O Hf O O Hf O Hf Hf O Hf O Hf Hf Hf O O O O Mo O O O Mo O O O O O Mo Mo O O O O In Mo In Mo O O O O O O O O", "tags": "01100000110010110111111101010010011001101110101111100110110000110000011012222112121222122211122222122121112111112111221112112121122211112221212211111111111111111111111111111", "positions_angstrom": [[5.218, 5.362, 7.792], [1.44, 6.216, 11.334], [8.118, 3.886, 9.117], [4.324, 3.213, 5.904], [1.137, 1.319, 5.719], [6.629, 0.207, 5.922], [0.399, 10.289, 7.874], [4.559, 6.758, 7.234], [2.606, 4.542, 9.62], [2.535, 1.26, 12.394], [2.836, 3.386, 5.262], [2.194, 7.564, 6.449], [0.898, 8.142, 9.672], [7.838, 1.337, 8.039], [1.617, 3.351, 9.102], [9.616, 6.123, 9.865], [4.456, 1.588, 6.032], [9.128, 9.3, 9.671], [6.628, 6.492, 11.131], [9.252, 1.543, 11.834], [5.4, 5.208, 9.357], [4.547, 9.692, 9.228], [4.055, 10.432, 10.61], [6.446, 2.46, 11.715], [0.028, 6.51, 5.301], [9.468, 10.466, 12.105], [10.154, 7.907, 7.454], [0.227, 7.028, 10.668], [5.563, 3.87, 5.028], [4.366, 4.037, 7.326], [1.594, 2.386, 11.767], [4.326, 9.26, 6.081], [7.028, 4.199, 5.729], [9.424, 4.836, 8.895], [9.875, 7.864, 11.766], [3.38, 8.829, 8.446], [7.637, 2.713, 5.938], [5.671, 8.607, 9.718], [5.191, 1.657, 12.313], [1.472, 2.885, 5.998], [4.062, 5.611, 11.525], [7.43, 8.959, 11.656], [6.235, 8.047, 11.119], [0.607, 7.782, 6.131], [2.58, 5.089, 11.164], [0.201, 0.11, 6.252], [9.0, 9.149, 11.313], [6.14, 4.039, 11.755], [0.084, 2.307, 12.347], [7.855, 2.116, 12.456], [5.002, 8.03, 12.197], [1.792, 2.91, 7.59], [9.182, 0.542, 5.941], [5.553, 5.294, 10.947], [7.939, 2.272, 9.325], [9.522, 5.233, 7.351], [6.565, 2.044, 10.152], [2.17, 3.856, 12.136], [10.381, 8.952, 8.687], [7.81, 1.194, 6.437], [5.103, 0.162, 6.474], [3.623, 8.076, 7.02], [0.133, 3.883, 9.307], [9.163, 1.734, 10.228], [5.194, 0.178, 8.081], [0.514, 9.245, 5.417], [6.644, 5.122, 7.024], [0.252, 3.848, 5.525], [9.777, 5.136, 5.763], [3.974, 0.63, 12.089], [1.745, 2.132, 10.16], [8.309, 4.967, 5.042], [8.987, 9.785, 19.381], [5.444, 8.451, 23.148], [5.446, 5.732, 22.963], [1.948, 6.986, 24.545], [1.947, 5.732, 22.963], [8.82, 8.42, 14.939], [8.901, 6.001, 20.917], [5.442, 1.731, 24.537], [8.75, 1.986, 19.11], [3.692, 0.438, 24.901], [3.662, 9.801, 21.244], [7.193, 9.568, 23.434], [0.195, 4.323, 23.451], [1.942, 3.206, 23.155], [7.29, 8.571, 19.646], [7.191, 2.878, 24.971], [8.941, 1.731, 24.539], [8.944, 3.209, 23.158], [5.508, 2.057, 19.251], [3.733, 3.303, 19.583], [1.918, 4.378, 19.409], [7.193, 8.132, 24.967], [1.938, 0.482, 22.95], [8.948, 5.737, 22.97], [8.941, 0.484, 22.95], [1.946, 8.453, 23.147], [1.868, 7.238, 19.215], [0.192, 2.877, 24.972], [5.442, 0.48, 22.949], [10.273, 7.948, 17.357], [3.694, 4.321, 23.444], [1.953, 0.545, 20.774], [0.204, 4.605, 21.31], [5.481, 5.986, 20.869], [3.696, 8.134, 24.966], [1.934, 5.929, 20.803], [5.428, 0.736, 20.87], [0.081, 3.406, 19.549], [4.275, 8.727, 17.439], [3.742, 7.078, 20.891], [5.445, 6.984, 24.546], [7.298, 3.521, 17.859], [5.487, 4.493, 19.447], [3.706, 4.567, 21.274], [7.191, 0.436, 24.906], [3.698, 5.689, 24.918], [3.022, 7.563, 14.223], [8.837, 7.267, 19.346], [7.154, 1.192, 16.687], [3.695, 9.569, 23.43], [5.429, 9.862, 19.43], [5.042, 5.631, 15.681], [7.195, 5.689, 24.924], [6.993, 8.825, 17.566], [8.945, 8.455, 23.156], [0.212, 9.827, 21.278], [8.985, 0.671, 20.786], [5.445, 3.205, 23.152], [0.202, 5.69, 24.927], [1.941, 1.731, 24.538], [7.114, 4.58, 21.302], [3.556, 8.468, 19.365], [5.739, 7.275, 17.102], [10.002, 5.9, 15.241], [0.196, 9.571, 23.432], [0.19, 0.436, 24.907], [8.947, 6.988, 24.552], [0.141, 8.398, 19.415], [7.194, 4.323, 23.449], [1.907, 9.696, 19.298], [3.692, 2.878, 24.967], [0.199, 8.134, 24.966], [9.809, 0.664, 16.971], [7.102, 3.338, 19.572], [9.082, 2.837, 15.426], [4.071, 10.171, 13.422], [7.212, 9.911, 21.29], [3.627, 5.087, 16.6], [8.825, 4.449, 19.628], [2.107, 5.199, 15.724], [10.293, 3.38, 17.592], [5.609, 8.287, 15.12], [1.759, 10.346, 16.601], [2.446, 1.344, 16.882], [8.745, 1.966, 16.971], [3.802, 6.27, 17.871], [7.161, 7.151, 21.228], [3.615, 1.839, 20.973], [7.234, 1.95, 20.998], [5.659, 10.45, 17.372], [4.407, 8.434, 13.866], [0.297, 4.055, 15.71], [9.173, 7.248, 16.105], [0.284, 1.809, 20.752], [7.615, 6.492, 16.665], [1.725, 2.45, 15.679], [4.157, 1.051, 16.472], [5.744, 7.189, 19.155], [3.786, 3.51, 17.411], [0.183, 7.094, 21.024], [2.264, 1.787, 18.748]]}, "structure_after_r2SCAN": {"cell_angstrom": [10.5, 10.5, 30.0], "elements": "Si O O Si O O O O O O O O O O Si O O O O Si O Si O Si O O O Si O O Si O Si Si O O O O O Si O O Si Si Si Si Si O O O O O O Si Si O O O Si Si Si Si O O O O O O Si Si O O O O O Hf O O Hf Hf O O O Hf Hf O Hf O Hf O O Hf O O O O O O O O O O Hf Hf O Hf O Hf Hf Hf O O Hf O O O O O O O O Hf O O O O O O Hf O O Hf O Hf Hf O Hf O Hf Hf Hf O O O O Mo O O O Mo O O O O O Mo Mo O O O O In Mo In Mo O O O O O O O O", "tags": "01100000110010110111111101010010011001101110101111100110110000110000011012222112121222122211122222122121112111112111221112112121122211112221212211111111111111111111111111111", "positions_angstrom": [[5.218, 5.362, 7.792], [1.434, 6.218, 11.328], [8.107, 3.892, 9.106], [4.324, 3.213, 5.904], [1.137, 1.319, 5.719], [6.629, 0.207, 5.922], [0.399, 10.289, 7.874], [4.559, 6.758, 7.234], [2.592, 4.551, 9.608], [2.481, 1.24, 12.391], [2.836, 3.386, 5.262], [2.194, 7.564, 6.449], [0.898, 8.141, 9.665], [7.838, 1.337, 8.039], [1.608, 3.354, 9.103], [9.611, 6.129, 9.858], [4.456, 1.588, 6.032], [9.131, 9.303, 9.669], [6.627, 6.518, 11.112], [9.226, 1.553, 11.84], [5.4, 5.212, 9.353], [4.538, 9.704, 9.235], [4.031, 10.446, 10.609], [6.412, 2.478, 11.701], [0.028, 6.51, 5.301], [9.478, 10.48, 12.097], [10.154, 7.907, 7.454], [0.221, 7.032, 10.666], [5.563, 3.87, 5.028], [4.366, 4.037, 7.326], [1.568, 2.391, 11.766], [4.326, 9.26, 6.081], [7.028, 4.199, 5.729], [9.418, 4.836, 8.898], [9.877, 7.876, 11.761], [3.38, 8.829, 8.446], [7.637, 2.713, 5.938], [5.664, 8.629, 9.727], [5.117, 1.725, 12.273], [1.472, 2.885, 5.998], [4.056, 5.619, 11.511], [7.43, 8.981, 11.647], [6.227, 8.07, 11.132], [0.607, 7.782, 6.131], [2.574, 5.091, 11.155], [0.201, 0.11, 6.252], [9.001, 9.161, 11.316], [6.156, 4.066, 11.74], [0.052, 2.344, 12.333], [7.81, 2.093, 12.445], [5.003, 8.047, 12.208], [1.792, 2.91, 7.59], [9.182, 0.542, 5.941], [5.554, 5.318, 10.945], [7.919, 2.28, 9.325], [9.522, 5.233, 7.351], [6.537, 2.06, 10.138], [2.171, 3.853, 12.12], [10.381, 8.952, 8.687], [7.81, 1.194, 6.437], [5.103, 0.162, 6.474], [3.623, 8.076, 7.02], [0.121, 3.878, 9.298], [9.134, 1.742, 10.234], [5.194, 0.178, 8.081], [0.514, 9.245, 5.417], [6.644, 5.122, 7.024], [0.252, 3.848, 5.525], [9.777, 5.136, 5.763], [3.937, 0.648, 12.092], [1.732, 2.137, 10.158], [8.309, 4.967, 5.042], [9.002, 9.647, 19.299], [5.458, 8.304, 23.06], [5.459, 5.584, 22.876], [1.961, 6.839, 24.458], [1.96, 5.585, 22.876], [8.881, 8.239, 14.847], [8.926, 5.876, 20.842], [5.456, 1.584, 24.449], [8.808, 1.88, 19.064], [3.706, 0.29, 24.814], [3.692, 9.655, 21.153], [7.207, 9.421, 23.346], [0.208, 4.176, 23.364], [1.955, 3.059, 23.067], [7.306, 8.425, 19.576], [7.205, 2.731, 24.883], [8.955, 1.584, 24.452], [8.958, 3.062, 23.071], [5.538, 1.901, 19.163], [3.766, 3.149, 19.46], [1.942, 4.206, 19.325], [7.207, 7.985, 24.88], [1.951, 0.335, 22.863], [8.962, 5.59, 22.882], [8.955, 0.337, 22.863], [1.96, 8.306, 23.06], [1.892, 7.083, 19.134], [0.206, 2.73, 24.885], [5.456, 0.333, 22.862], [10.302, 7.817, 17.288], [3.708, 4.174, 23.356], [1.98, 0.398, 20.694], [0.212, 4.462, 21.212], [5.483, 5.828, 20.775], [3.709, 7.987, 24.878], [1.957, 5.77, 20.713], [5.43, 0.586, 20.788], [0.077, 3.274, 19.463], [4.302, 8.602, 17.366], [3.754, 6.93, 20.811], [5.459, 6.837, 24.459], [7.36, 3.33, 17.781], [5.535, 4.336, 19.325], [3.741, 4.417, 21.166], [7.205, 0.289, 24.819], [3.711, 5.542, 24.831], [3.063, 7.571, 14.279], [8.861, 7.134, 19.281], [7.266, 0.99, 16.606], [3.709, 9.422, 23.342], [5.442, 9.718, 19.354], [5.162, 5.511, 15.579], [7.209, 5.542, 24.836], [7.008, 8.687, 17.507], [8.959, 8.308, 23.068], [0.227, 9.682, 21.188], [9.032, 0.515, 20.701], [5.458, 3.058, 23.064], [0.216, 5.543, 24.839], [1.955, 1.584, 24.45], [7.119, 4.42, 21.193], [3.578, 8.324, 19.293], [5.757, 7.144, 17.027], [10.059, 5.731, 15.224], [0.21, 9.424, 23.344], [0.203, 0.289, 24.819], [8.961, 6.84, 24.464], [0.169, 8.254, 19.342], [7.208, 4.176, 23.361], [1.928, 9.552, 19.218], [3.706, 2.731, 24.88], [0.213, 7.986, 24.878], [9.953, 0.631, 17.006], [7.144, 3.194, 19.511], [9.15, 2.673, 15.326], [4.079, 10.197, 13.415], [7.225, 9.781, 21.198], [3.71, 4.919, 16.419], [8.823, 4.328, 19.546], [2.235, 4.953, 15.451], [10.323, 3.327, 17.502], [5.667, 8.266, 15.08], [1.852, 10.112, 16.474], [2.495, 1.132, 16.751], [8.802, 1.857, 16.894], [3.778, 6.118, 17.682], [7.161, 7.001, 21.14], [3.623, 1.7, 20.867], [7.262, 1.824, 20.89], [5.7, 10.333, 17.312], [4.422, 8.464, 13.886], [0.387, 3.877, 15.601], [9.216, 7.093, 16.044], [0.338, 1.661, 20.634], [7.647, 6.377, 16.613], [1.74, 2.222, 15.552], [4.223, 0.891, 16.334], [5.729, 7.035, 19.065], [3.857, 3.371, 17.278], [0.212, 6.951, 20.95], [2.353, 1.602, 18.588]]}, "run_times": ["melt and quench of 2 cells with the learned potential PET-MAD, 64 runs (173 atoms): 3,303 to 6,552 s each on 4 vCPUs (AMD EPYC).", "r²SCAN relaxation, 128 runs (173 atoms): 122 to 1,024 s each on 16 vCPUs (AMD EPYC, Intel Xeon).", "HSE06 single point, 3 runs (173 atoms): 577 to 1,211 s each on 16 vCPUs (AMD EPYC, Intel Xeon)."]}